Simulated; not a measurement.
{"formula": "Pb6B10O21", "space_group": "P-1", "property": "point defect", "of": {"defect": "Ge on B's site", "site": ["B", "2i", 0.4444, 0.5672, 0.796]}, "method": {"name": "r²SCAN supercell at one k-point, searched from several starting structures in PBEsol, relaxed in VASP, given its energies by single points in our DFT code, corrected for its size, and set against HSE06's band edges", "program": "VASP 6.6.1 for the supercells' structures, with our DFT code for their energies, our DFT code for the band edges and the permittivity, and pydefect 0.10.1 for the correction", "known_error": "Twenty donors' levels were 0.15 eV from measured ones on average, but the seven deeper than 0.1 eV were 0.4 off and the worst 1.4; formation energies were 0.5 eV off for Schottky and Frenkel pairs, nearly all in halides, and a like calculation of neutral oxygen vacancies was 0.8 eV off. All those tests but the oxygen vacancies' had VASP's energies for the supercells, and not our DFT code's. The cells weren't relaxed again in our DFT code, which would usually change the energies only slightly. A capture's relaxation and emission peak are more sensitive to that."}, "notes": ["The remaining notes are on the crystal's structure and ground state.", "The gap in r²SCAN is typically 20 to 30% too narrow, by our tests.", "With spin–orbit coupling a gap in r²SCAN is usually too narrow, so it needn't be nearer the real one than the gap without."], "caution": "Some of these results are doubtful; see the notes after them.", "values": {"host_band_gap_eV": 4.36, "stable_charges": [1, -1, -2, -3], "transition_levels": [{"charges": "+1/-1", "above_valence_band_eV": 2.48, "below_conduction_band_eV": 1.88}, {"charges": "-1/-2", "above_valence_band_eV": 4.12, "below_conduction_band_eV": 0.24}, {"charges": "-2/-3", "above_valence_band_eV": 4.32, "below_conduction_band_eV": 0.04}], "formation_energy_with_fermi_level_at_valence_band_top_eV": {"+1": -1.22, "0": 2.25, "-1": 3.74, "-2": 7.87, "-3": 12.19}, "formation_energy_with_fermi_level_in_mid_gap_eV": 0.96, "growth_for_these_energies": {"favours_the_defect": "most", "chemical_potentials_from_elements_at_0_K_eV": {"Ge": -0.31, "B": -2.65}, "in_equilibrium_with": ["elemental Pb", "solid Pb₂B₂O₅ from the Materials Project", "solid PbB₄O₇ from the Materials Project", "solid PbGeO₃ from the Materials Project"]}, "unpaired_electrons": {"+1": 0, "-1": 0, "-2": 1, "-3": 0}, "capture_of_a_carrier": {"charge_before": -2, "captures": "hole", "zero_phonon_line_eV": 4.12, "relaxation_energy_eV": 1.14, "mean_phonon_energy_meV": 39, "huang_rhys_factor": null, "classical_barrier_to_nonradiative_capture_eV": 1.94, "emission_peak_if_radiative_eV": 2.98, "emission_width_at_300_K_eV": 0.62}}, "structure": {"cell": {"a": 6.848, "b": 7.007, "c": 11.185, "alpha": 82.92, "beta": 78.3, "gamma": 61.16}, "sites": [["Pb", "2i", 0.0344, 0.7608, 0.5898], ["Pb", "2i", 0.241, 0.2638, 0.064], ["Pb", "2i", 0.3438, 0.1433, 0.6986], ["B", "2i", 0.1674, 0.5344, 0.2979], ["B", "2i", 0.2179, 0.869, 0.9451], ["B", "2i", 0.2768, 0.8255, 0.2415], ["B", "2i", 0.4444, 0.5672, 0.796], ["B", "2i", 0.4727, 0.3291, 0.4272], ["O", "1a", 0, 0, 0], ["O", "2i", 0.0312, 0.4816, 0.7112], ["O", "2i", 0.1135, 0.7674, 0.2938], ["O", "2i", 0.2328, 0.0375, 0.2379], ["O", "2i", 0.2455, 0.4286, 0.4179], ["O", "2i", 0.2604, 0.6828, 0.8919], ["O", "2i", 0.3519, 0.4227, 0.2002], ["O", "2i", 0.3717, 0.6641, 0.6739], ["O", "2i", 0.3737, 0.9359, 0.9455], ["O", "2i", 0.4475, 0.7778, 0.471], ["O", "2i", 0.4989, 0.6697, 0.2001]], "relaxed_in": "r²SCAN", "starting_structure": "a measured one from the Crystallography Open Database"}, "ground_state": {"method": "r²SCAN", "program": "our DFT code", "energy_above_hull_meV_per_atom": 1, "magnetic_order": "none"}, "notes_on_the_results": {"notes": ["Charges from +1 to −3 were calculated, in a supercell of 111 atoms whose images lie 11.9 Å apart. There, at one mean-value k-point, away from Γ, VASP relaxed 23 defect structures with PBEsol, and then, with r²SCAN, the best at each charge that the defect held. A relaxation stops, often at its first step in the second functional, once it is predicted to gain under 4 meV more in the first or 8 meV in the second, and that gain is counted. One that runs out of steps may have up to 50 meV left. The size correction (after Kumagai and Oba) uses a static permittivity taken as 10.6 to 19.3 by axis. In our DFT code's perturbation theory with r²SCAN a polar vibration is too near zero in frequency to fix the permittivity, and that vibration is taken as real and very soft. Of the five sites that B has, only three were calculated.", "Aligned by the mean electrostatic potential, HSE06's valence-band top lies 0.52 eV below r²SCAN's, and its conduction-band bottom 0.23 eV above r²SCAN's, whose gap is 3.62 eV with the supercell's settings. These values leave out spin–orbit coupling, which narrows the ground state's gap by 0.22 eV. Unless it is said below, a deep level stays put while those edges move, so its depth changes by that edge's shift.", "The formation energies and levels are from single points in our DFT code with r²SCAN, at the same k-point, on the structures that VASP relaxed: the perfect cell's and the defect's at charges of +1, 0, −1, −2 and −3. The elements' energies are our DFT code's too, as the chemical potentials are. The structures, the spins, the orbitals that decide which states count and the relaxation that follows a capture are VASP's. So are r²SCAN's own gap and band edges above, and the energy by which the perfect crystal traps a carrier, which therefore compares only roughly with the energies here.", "The level (+1/−1) takes more than one electron at once (negative U), and there the charge 0 lies 0.99 eV higher.", "At a charge of +1, it has 4 O at 1.74 to 1.77 Å, where B had 4 O at 1.44 to 1.51 Å. At a charge of −1, it has 3 O at 1.83 to 1.89 Å, where B had 4 O at 1.44 to 1.51 Å (of which 1 O is now 3.21 Å away), and lies 0.5 Å off the site, and one O atom has moved 2.6 Å away from the defect's site. At a charge of −2, with one unpaired electron and 46% of the atoms' spin on one Pb, it has 3 O at 1.87 to 1.93 Å, where B had 4 O at 1.44 to 1.51 Å (of which 1 O is now 3.16 Å away), and lies 0.5 Å off the site, and one O atom has moved 2.6 Å away from the defect's site. At a charge of −3, it has 3 O at 1.85 to 1.90 Å, where B had 4 O at 1.44 to 1.51 Å (of which 1 O is now 2.92 Å away), and lies 0.6 Å off the site, and one O atom has moved 2.0 Å away from the defect's site.", "These energies put the crystal 1 meV per atom above its competing phases of other formulas, which is within the functional's error, so it is taken as level with them, which narrows the chemical potentials' range or fixes them.", "At a charge of −2 the defect can capture a hole from the valence-band top, which frees 4.12 eV. The atoms then move, by 10.0 amu^½ Å in mass-weighted distance, and give 1.14 eV to phonons, so the emission peaks at 2.98 eV. Of that relaxation, 0.27 eV is the correction for the cell's size, mostly for the ions' polarisation beyond it. The motion and its forces are only those within the cell. By the forces that set off that motion, the phonons' mean energy is 39 meV, and so the Huang–Rhys factor is 29. That makes the band 0.50 eV wide at half its height in the cold, and 0.62 eV at 300 K. The two states' parabolas cross 1.9 eV up, which is the classical barrier to capture without light. Any error in HSE06's gap passes into these energies. Stiff modes rule the phonons' mean energy, and far softer ones the atoms' motion, so that Huang–Rhys factor can't be trusted. The hole is taken from its band's edge, though by this method it first traps itself in this crystal, by 0.44 eV, which would lower the zero-phonon line by as much. In our tests in GaN, this method's emission peaks were 0.15 to 0.9 eV too low.", "It didn't settle on every site, so a lower one may have been missed. That near the conduction-band bottom, and at so high a charge, (−1/−2) and (−2/−3) may not lie in the gap at all, given the error of the correction for the cell's size.", "O₂ is taken as no richer than at 1000 K and 1 bar, and all else is at 0 K. With the Fermi level less than 1.22 eV above the valence-band top, or less than 0.62 eV below the conduction-band bottom, its energy is below zero, so it would form until it had pushed the Fermi level back. The supercell's shape and volume were held, and the strain around this Ge reaches its images, so the formation energies may be too high or too low.", "The level (−2/−3) lies inside r²SCAN's own conduction band, and would leave the gap if it moved with that edge to HSE06's. By this method, the last electron at a charge of −2 and −3 is bound hardly more deeply, if at all, than one that traps itself in the perfect crystal, which gains 0.71 eV with its self-interaction avoided. So it may belong or pass to the host, and those charges may not be stable. The charge −2 is stable by only 0.10 eV, which is within this method's error, so it may not be stable at all. Only the nearest neighbours are listed, so longer bonds may be left out. In such a compound of Pb, HSE06's gap may be too wide as well as too narrow, and the levels' depths err with it. The edges' error also passes into the formation energies of charged states, and of those with a shallow or localised carrier."]}, "run_times": {"this_property": ["Our DFT code, r²SCAN single point (37 atoms, 24 k-points): 6 s on 16 vCPUs (AMD EPYC).", "Our DFT code, HSE06 single point with band energies (37 atoms, 18 k-points, bands at 3 k-points): 3.5 min on 16 vCPUs (AMD EPYC).", "Our DFT code, r²SCAN single point with band energies (37 atoms, 48 k-points, bands at 4 k-points): 16 s on 16 vCPUs (AMD EPYC).", "Our DFT code, r²SCAN DFPT Γ-point phonons, permittivity and Born charges with their ground state (37 atoms, 24 k-points, further k-points of its own for the field's response): 2.1 min on 16 vCPUs (Intel Xeon).", "pydefect, finite-size charge corrections, 27 runs: 2 to 4 s each on 4 vCPUs (AMD EPYC), summing to 72 s.", "Our DFT code, r²SCAN single point, 6 runs (111 atoms, 1 k-point): from 74 s to 3.0 min (spin-polarised) on 4 vCPUs (Intel Xeon), summing to 12 min.", "Its runs, timed or not, include those on the perfect crystal, and any on an element, but not those behind its hull of competing phases."]}}